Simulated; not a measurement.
{"step": "Al(C2H5)Cl2* → AlCl2* + C2H5*", "face": "RhAl(110)", "about": "Part of a network of reactions for the thermal atomic layer deposition of RhAl on itself. The slab was cut from the crystal at rev-vdW-DF2's lattice (a = 2.990 Å), and is 6.4 Å thick, with its lowest 50% of atoms held and Al and Rh outermost. In rev-vdW-DF2 it had the lowest surface energy of 8 endings of 5 low-index faces that aren't polar, each in its smallest cell, at chemical potentials midway between those of the film's equilibria with its two neighbouring solids. In rev-vdW-DF2's tests of this slab with Cl, CO and an adatom, a finer k-mesh than the energies' moved an energy of adsorption by up to 0.04 eV (2.3%), a wider cell (where the site was the same) by 0.009 eV (0.5%), and more held layers by 0.06 eV (3.7%), where the percentages are of those energies' mean size.", "method": "Plane-wave PAW DFT in our DFT code. rev-vdW-DF2 made the structures and vibrations, from starts that learned potentials proposed, and r²SCAN+rVV10, optB88-vdW and RPBE are single points on those structures. optB88-vdW is close kin to rev-vdW-DF2, so their agreement shows little, and RPBE has no dispersion, so it binds large fragments too weakly. A star marks what is adsorbed. Each fragment is alone in its cell on a clean face, where a film that grows is crowded and rough. Energies are electronic, with no zero-point energy unless they say so. The slab is Al32Rh32, with its lowest 32 atoms held, in a cell of 1.01 nm² by 22.5 Å, with a dipole correction. Its k-mesh is 2×2 shifted for structures and 3×3 for energies, which are extrapolated from a Gaussian smearing of 0.2 eV. Each energy had a search for lower electronic states. rev-vdW-DF2's also tested for a magnet, and the other methods have spin only where it found one. Wavenumbers are with the slab held still, so by the reduced mass the stretch of a bond to one of its atoms is too low, by up to about half where that atom is much the lighter. Reactants and products are each at their lowest found, and apart, from runs that aren't among those timed here. Free molecules and solids were relaxed in rev-vdW-DF2 too, in cells and meshes of their own, and each method has one cutoff for them and the slab. Atoms count as bonded within 1.22 times the sum of their covalent radii plus 0.1 Å, and hollows of different stacking aren't told apart.", "search": "The learned potential PET-MAD began 18 scans and 40 guesses with the bonds half made, and refined the lowest, which it also tried at 24 other places. Another learned potential climbed from 32 copies of the lowest tops. DFT tried 4 of the lowest paths, and a lower one may exist. Moves between sites and conformers are taken to be faster than the step. One calculator jumped between all these structures, which is the likely cause of any warning on its trajectory's energy.", "known_errors": ["Against 15 barriers of small molecules on Ru, Rh, Ir and NiAl, derived from measurements (three are those of functionals that match molecular beams, one of them RPBE), the mean absolute error was 0.41 eV (46% of the mean size) in rev-vdW-DF2, 0.50 (55%) in r²SCAN+rVV10, 0.35 (39%) in optB88-vdW and 0.16 (18%) in RPBE. On average rev-vdW-DF2 put the 7 from the gas 0.56 eV (77%) too low, the 5 splittings on the surface 0.29 eV (31%) too low and the 3 recombinations 0.28 eV (22%) too high. In rev-vdW-DF2, 29 differences between them of over 0.2 eV (0.87 on average) were 58% off, and 86% had the right sign. So rev-vdW-DF2 missed our pass mark (0.2 eV and 25%, with differences under 50% off and 85% right in sign). RPBE met it. Trends between faces are barely tested. No measured case had a halogen, a precursor or a large ligand, or was on Mo or a silicide.", "In all 26 whole reactions that were checked against tabulated enthalpies (of metal halides, carbonyls and RuO₄), all four methods put the way from the gaseous precursor to the film too far uphill, by a mean 1.6 to 1.9 eV a molecule (47% to 57% of the mean size). Their spread doesn't show this error, and how it's shared among the steps is unknown.", "A random 162 steps were searched again on PET-MAD alone, about three times as hard and from another seed. In rev-vdW-DF2 its top was over 0.1 eV lower (about 14% of a typical barrier) in 24, and that much higher in 11. Only 10 of the lower ones were converged saddles that lead to the products, and those were at most 0.5 eV lower.", "As a test of the program alone, VASP made r²SCAN+rVV10 single points on the same structures for 1099 steps of smaller fragments without spin. Its barriers differed from our DFT code's by a mean 0.004 eV (0.6% of their mean size), and by at most 0.03."], "outcome": "The top is a saddle that was converged on DFT's forces, with a negative curvature along its mode. DFT relaxations from its two sides gave the structures before and after it. Those could stop at 0.05 eV/Å, so either may be a shelf and no true minimum.", "top_above_the_reactants_eV": {"rev-vdW-DF2": 0.34, "r²SCAN+rVV10": 0.38, "optB88-vdW": 0.38, "RPBE": 0.39, "range": "0.05 eV, 13% of their mean size (0.04 eV without RPBE)"}, "top_above_the_free_molecule_eV": {"rev-vdW-DF2": -1.6, "r²SCAN+rVV10": -1.83, "optB88-vdW": -1.55, "RPBE": -0.36, "range": "1.47 eV, 110% of their mean size (0.28 eV without RPBE)", "signs": "agree"}, "reaction_energy_eV": {"rev-vdW-DF2": 0.13, "r²SCAN+rVV10": 0.23, "optB88-vdW": 0.15, "RPBE": 0.02, "range": "0.21 eV, 158% of their mean size (0.10 eV without RPBE)", "signs": "too near zero to tell"}, "rates": {"about": "By transition-state theory, at kT/h over the highest in free energy of the top and the two sides, with no tunnelling, diffusion or count of equivalent paths. Where two fragments meet, a constant is per site, and is to be multiplied by both coverages. The adsorbate's atoms vibrate harmonically on a rigid slab, with imaginary modes and those under 50 cm⁻¹ raised to that, which understates the entropy of what is loosely bound.", "°C": [200, 300, 400], "forward": {"rev-vdW-DF2_zero_point_change_to_the_top_eV": -0.02, "rev-vdW-DF2_prefactor_over_the_top_at_300_°C_per_s": "6.0e+11", "log10_rate_constant_per_s": {"rev-vdW-DF2": [8.3, 8.9, 9.3], "r²SCAN+rVV10": [7.9, 8.6, 9.1], "optB88-vdW": [7.9, 8.6, 9.0], "RPBE": [7.8, 8.5, 9.0], "range": [0.5, 0.4, 0.3], "range_without_RPBE": [0.4, 0.3, 0.3]}}, "backward": {"rev-vdW-DF2_zero_point_change_to_the_top_eV": -0.01, "rev-vdW-DF2_prefactor_over_the_top_at_300_°C_per_s": "3.0e+11", "log10_rate_constant_per_s": {"rev-vdW-DF2": [9.4, 9.7, 10.0], "r²SCAN+rVV10": [10.1, 10.3, 10.5], "optB88-vdW": [9.1, 9.5, 9.8], "RPBE": [7.6, 8.3, 8.8], "range": [2.5, 2.0, 1.7], "range_without_RPBE": [1.0, 0.8, 0.7]}}, "from_the_gas": {"about": "Of an ideal gas that is trapped at every collision, and then either leaves or takes this step, on 15 sites a nm².", "collisions_per_site_and_s_at_10_Pa": [7200.0, 6500.0, 6000.0], "log10_chance_per_collision": {"rev-vdW-DF2": [0.0, 0.0, 0.0], "r²SCAN+rVV10": [0.0, 0.0, 0.0], "optB88-vdW": [0.0, 0.0, 0.0], "RPBE": [-2.1, -2.7, -3.0], "range": [2.1, 2.7, 3.0], "range_without_RPBE": [0.0, 0.0, 0.0]}}}, "in_rev-vdW-DF2": {"apart": {"Al(C2H5)Cl2*": "Al to 1 Al and 1 Rh; Cl to 1 Rh; Cl to 1 Al and 1 Rh", "AlCl2*": "Al to 2 Al and 2 Rh; Cl to 1 Al", "C2H5*": "C to 1 Rh"}, "along_the_path": {"before": {"eV_against_the_top_on_the_structures_mesh": -0.07, "parting_Al1–C2_Å": 2.27, "bonded": "Al to 2 Al and 2 Rh; C to 1 Rh; Cl to 1 Al"}, "top": {"eV_against_the_top_on_the_structures_mesh": 0.0, "parting_Al1–C2_Å": 2.85, "bonded": "Al to 2 Al and 2 Rh; C to 1 Rh; Cl to 1 Al"}, "after": {"eV_against_the_top_on_the_structures_mesh": -0.03, "parting_Al1–C2_Å": 3.24, "bonded": "Al to 2 Al and 2 Rh; C to 1 Rh; H to 1 Rh; Cl to 1 Al"}}, "at_the_top": {"bonds_to_the_slab_Å": {"Al1–Rh(s)": [2.43, 2.62], "Al1–Al(s)": [2.81, 3.04], "C2–Rh(s)": [2.26], "Cl10–Al(s)": [2.58]}, "own_bonds_Å": {"C2–C5": 1.53, "Al1–Cl9": 2.13, "Al1–Cl10": 2.26}, "bader_charge_e": 0.15, "bader_charges_e": {"Al1": 2.03, "C2": -0.23, "C5": 0.01, "Cl9": -0.8, "Cl10": -0.83}, "work_function_eV": {"clean": 5.05, "with_it": 5.28}, "d_band_centre_of_the_bonded_atoms_when_clean_eV": -1.61, "largest_move_of_a_slab_atom_Å": 0.29, "wavenumbers_cm-1": "70i 43 66 75 87 123 129 144 186 202 219 223 360 363 517 569 890 945 972 1133 1182 1366 1389 1409 1435 2725 2869 2924 2943 3016", "structure_Å": "Al1 0.00 0.00 1.96; C2 -1.33 -2.52 2.11; H3 -2.25 -3.14 2.00; H4 -1.67 -1.71 2.77; C5 -0.28 -3.39 2.83; H6 -0.61 -3.59 3.86; H7 0.71 -2.92 2.88; H8 -0.15 -4.37 2.35; Cl9 1.17 -0.39 3.69; Cl10 -1.86 1.08 2.65; Al(s) -1.85 0.97 0.07; Al(s) 1.71 -1.53 -0.03; Rh(s) -0.93 -1.59 0.09; Rh(s) 0.78 0.90 -0.16"}}, "notes": ["No barrier was sought between the gas and its adsorbed state."], "run_times": ["a search for a fragment's poses with the learned potential PET-MAD (74 atoms): 857 s on 16 vCPUs (Intel Xeon).", "a search for a step's saddles with the learned potential PET-MAD (74 atoms): 722 s on 16 vCPUs (AMD EPYC).", "rev-vdW-DF2 search for a saddle and its ends in our DFT code, with the learned potential PET-MAD choosing the steps, 2 runs (74 atoms): 443 to 1,525 s each on 16 vCPUs (AMD EPYC, Intel Xeon).", "rev-vdW-DF2 relaxation of a slab in our DFT code (64 atoms): 21 s on 16 vCPUs (AMD EPYC).", "rev-vdW-DF2 single point on a slab in our DFT code, with a search for lower electronic states, 3 runs (64 to 74 atoms): 12 to 208 s each on 16 vCPUs (AMD EPYC, Intel Xeon).", "r²SCAN+rVV10 single point on a slab in our DFT code, with a search for lower electronic states, 2 runs (64 to 74 atoms): 55 to 89 s each on 16 vCPUs (AMD EPYC).", "optB88-vdW single point on a slab in our DFT code, with a search for lower electronic states, 2 runs (64 to 74 atoms): 19 to 34 s each on 16 vCPUs (AMD EPYC).", "RPBE single point on a slab in our DFT code, with a search for lower electronic states, 2 runs (64 to 74 atoms): 16 to 41 s each on 16 vCPUs (AMD EPYC).", "searches for saddles and their ends with a learned potential, and not DFT (74 atoms): 26 s on one shared H100.", "rev-vdW-DF2 force constants of an adsorbate by finite differences in our DFT code, 2 runs (74 atoms): 243 to 292 s each on 16 vCPUs (AMD EPYC)."]}